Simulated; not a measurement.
{"formula": "Sr2Zr3O8", "space_group": "C2/m", "property": "point defect", "of": {"defect": "Nb on Zr's site", "site": ["Zr", "4h", 0, 0.2631, 0.5]}, "method": {"name": "r²SCAN supercell at one k-point, searched from several starting structures in PBEsol, relaxed in VASP, given its energies by single points in our DFT code, corrected for its size, and set against HSE06's band edges", "program": "VASP 6.6.1 for the supercells' structures, with our DFT code for their energies, our DFT code for the band edges and the permittivity, and pydefect 0.10.1 for the correction", "known_error": "Twenty donors' levels were 0.15 eV from measured ones on average, but the seven deeper than 0.1 eV were 0.4 off and the worst 1.4; formation energies were 0.5 eV off for Schottky and Frenkel pairs, nearly all in halides, and a like calculation of neutral oxygen vacancies was 0.8 eV off. All those tests but the oxygen vacancies' had VASP's energies for the supercells, and not our DFT code's. The cells weren't relaxed again in our DFT code, which would usually change the energies only slightly. A capture's relaxation and emission peak are more sensitive to that."}, "notes": ["Where Nb has a partly filled d or f shell, its levels are less sure, since r²SCAN misplaces such a shell.", "Each charge's spin was chosen at a k-point that splits degenerate levels, and in PBEsol unless another came close there, so a higher one may be the true one. Only the nearest neighbours are listed, so longer bonds may be left out. HSE06 often makes so wide a gap too narrow, by a few tenths of an eV or, in the widest, by over 2 eV, so levels may lie further from one edge or both than is given, and one just inside the true gap may be missed. The edges' error also passes into the formation energies of charged states, and of those with a shallow or localised carrier.", "The remaining notes are on the crystal's structure and ground state.", "The gap in r²SCAN is typically 20 to 30% too narrow, by our tests."], "caution": "Some of these results are doubtful; see the notes after them.", "structure": {"cell": {"a": 11.857, "b": 6.581, "c": 5.492, "beta": 110.93}, "sites": [["Sr", "4i", 0.2801, 0, 0.842], ["Zr", "2a", 0, 0, 0], ["Zr", "4h", 0, 0.2631, 0.5], ["O", "4i", 0.0966, 0, 0.4079], ["O", "4i", 0.3972, 0, 0.5465], ["O", "8j", 0.1037, 0.2163, 0.8916]], "relaxed_in": "r²SCAN", "starting_structure": "a guess, made by putting other elements into a structure that a learned potential had relaxed, and scaling its cell"}, "values": {"host_band_gap_eV": 5.5, "stable_charges": [1, 0, -1], "further_charges_may_be_stable": true, "transition_levels": [{"charges": "+1/0", "above_valence_band_eV": 4.37, "below_conduction_band_eV": 1.14}, {"charges": "0/-1", "above_valence_band_eV": 4.88, "below_conduction_band_eV": 0.63}], "formation_energy_with_fermi_level_at_valence_band_top_eV": {"+1": -3.87, "0": 0.5, "-1": 5.38}, "formation_energy_with_fermi_level_in_mid_gap_eV": -1.12, "growth_for_these_energies": {"favours_the_defect": "most", "chemical_potentials_from_elements_at_0_K_eV": {"Nb": -0.54, "Zr": -2.95}, "in_equilibrium_with": ["the phases into which the crystal would decompose, in its place", "solid SrZrO₃ from the Materials Project", "solid Sr₂Zr₇O₁₆ from the Materials Project", "solid Sr₅Nb₅O₁₇ from the Materials Project", "solid SrNb₂O₄ from the Materials Project"]}, "unpaired_electrons": {"+1": 0, "0": 1, "-1": 2}, "capture_of_a_carrier": {"charge_before": 0, "captures": "hole", "zero_phonon_line_eV": 4.37, "relaxation_energy_eV": 1.21, "mean_phonon_energy_meV": 69, "huang_rhys_factor": 17.6, "classical_barrier_to_nonradiative_capture_eV": 2.05, "emission_peak_if_radiative_eV": 3.15, "emission_width_at_300_K_eV": 0.73}}, "ground_state": {"method": "r²SCAN", "program": "our DFT code", "energy_above_hull_meV_per_atom": 62, "magnetic_order": "none"}, "notes_on_the_results": {"notes": ["Charges from +1 to −3 were calculated, in a supercell of 65 atoms whose images lie 10.0 Å apart. There, at one mean-value k-point, away from Γ, VASP relaxed 20 defect structures with PBEsol, and then, with r²SCAN, the best at each charge that the defect held. A relaxation stops, often at its first step in the second functional, once it is predicted to gain under 4 meV more in the first or 8 meV in the second, and that gain is counted. One that runs out of steps may have up to 50 meV left. The size correction (after Kumagai and Oba) uses a static permittivity of 9.8 to 19.8 by axis. Of two sites it is on the one that is lowest at a charge of +1, by 0.05 eV in PBEsol. Its other charges were started only there, and on another site its levels may differ.", "Aligned by the mean electrostatic potential, HSE06's valence-band top lies 0.73 eV below r²SCAN's, and its conduction-band bottom 0.35 eV above r²SCAN's, whose gap is 4.42 eV with the supercell's settings. Unless it is said below, a deep level stays put while those edges move, so its depth changes by that edge's shift.", "The formation energies and levels are from single points in our DFT code with r²SCAN, at the same k-point, on the structures that VASP relaxed: the perfect cell's and the defect's at charges of +1, 0, −1, −2 and −3. The elements' energies are our DFT code's too, as the chemical potentials are. The structures, the spins, the orbitals that decide which states count and the relaxation that follows a capture are VASP's. So are r²SCAN's own gap and band edges above, and the energy by which the perfect crystal traps a carrier, which therefore compares only roughly with the energies here.", "At a charge of +1, it has 6 O at 1.95 to 2.17 Å, where Zr had 6 O at 2.05 to 2.23 Å. At a charge of 0, with one unpaired electron and 82% of the atoms' spin on one Nb, it has 6 O at 2.00 to 2.28 Å, where Zr had 6 O at 2.05 to 2.23 Å. At a charge of −1, with two unpaired electrons and 82% of the atoms' spin on one Nb, it has 6 O at 2.10 to 2.31 Å, where Zr had 6 O at 2.05 to 2.23 Å. At a charge of −2, with one unpaired electron and 82% of the atoms' spin on one Nb, it has 6 O at 2.09 to 2.33 Å, where Zr had 6 O at 2.05 to 2.23 Å.", "These energies put the crystal 62 meV per atom above its competing phases of other formulas, so it is taken as level with them, which narrows the chemical potentials' range or fixes them.", "At a charge of 0 the defect can capture a hole from the valence-band top, which frees 4.37 eV. The atoms then move, by 1.6 amu^½ Å in mass-weighted distance, and give 1.21 eV to phonons, so the emission peaks at 3.15 eV. Of that relaxation, 0.42 eV is the correction for the cell's size, mostly for the ions' polarisation beyond it. The motion and its forces are only those within the cell. By the forces that set off that motion, the phonons' mean energy is 69 meV, and so the Huang–Rhys factor is 18. That makes the band 0.68 eV wide at half its height in the cold, and 0.73 eV at 300 K. The two states' parabolas cross 2.1 eV up, which is the classical barrier to capture without light. Any error in HSE06's gap passes into these energies. Stiff modes rule the phonons' mean energy, so the Huang–Rhys factor is a lower bound. This isn't the light of a transition within Nb's own d or f shells, which wasn't calculated. The hole is taken from its band's edge, though by this method it first traps itself in this crystal, by 0.77 eV, which would lower the zero-phonon line by as much. In our tests in GaN, this method's emission peaks were 0.15 to 0.9 eV too low.", "At a charge of −2, but for the move of the conduction-band bottom to HSE06's, electrons are bound hardly more deeply than in the perfect crystal, if at all, and may lie on the host. So that charge isn't counted. Whether a charge more negative than −1 is stable isn't known, since that turns on an energy that this method can't give.", "These numbers aren't settled, and are only for information. With the Fermi level at the valence-band top, the formation energy came out at 10.87 eV at a charge of −2 and 16.77 eV at −3. Counted from the valence-band top, the runs put the level (−1/−2) at 5.50 eV.", "O₂ is taken as no richer than at 1000 K and 1 bar, and all else is at 0 K. With the Fermi level less than 3.87 eV above the valence-band top, or less than 0.13 eV below the conduction-band bottom, its energy is below zero, so it would form until it had pushed the Fermi level back. No growth is in equilibrium with so unstable a crystal. Its own atoms' chemical potentials are on average 0.06 eV higher than those that are used, and one element's may be many times that, which would shift the formation energies, but not the levels."]}, "run_times": {"this_property": ["Our DFT code, r²SCAN single point (13 atoms, 48 k-points): 6 s on 4 vCPUs (AMD EPYC).", "Our DFT code, HSE06 single point with band energies (13 atoms, 30 k-points, bands at 6 k-points): 82 s on 16 vCPUs (AMD EPYC).", "Our DFT code, r²SCAN single point with band energies (13 atoms, 100 k-points, bands at 4 k-points): 10 s on 4 vCPUs (AMD EPYC).", "Our DFT code, r²SCAN DFPT Γ-point phonons, permittivity and Born charges with their ground state (13 atoms, 48 k-points, further k-points of its own for the field's response): 20 s on 16 vCPUs (AMD EPYC).", "pydefect, finite-size charge corrections, 24 runs: 2 to 3 s each on 4 vCPUs (AMD EPYC), summing to 55 s.", "Our DFT code, r²SCAN single point, 6 runs (65 atoms, 1 k-point): from 10 s to 2.1 min (spin-polarised, charged cell) on 4 vCPUs (Intel Xeon), summing to 7.2 min.", "Its runs, timed or not, include those on the perfect crystal, and any on an element, but not those behind its hull of competing phases."]}}